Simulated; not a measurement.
{"formula": "C2H4N4O", "space_group": "P2_1/c", "property": "effective masses", "method": {"name": "r²SCAN+rVV10 without spin–orbit coupling or phonons, as the bare bands' conductivity masses, averaged over each edge's carriers at 300 K", "program": "The DFT code and BoltzTraP2 26.3.1"}, "notes": ["A carrier's mass is the harmonic mean over directions.", "The distance to the next band is the least at one k-point, among the states within 0.1 eV of the edge.", "The remaining notes are on the crystal's structure and ground state.", "In a crystal of molecules, the gap in r²SCAN+rVV10 was typically 35 to 45% narrower than by G₀W₀ in our tests."], "caution": "Some of these results are doubtful; see the notes after them.", "values": {"electron_mass_mₑ": 7.2, "electron_masses_by_direction_mₑ": {"along c": 5.1, "along b": 7.4, "normal to the bc plane": 12}, "electron_density_of_states_mass_mₑ": 7.1, "effective_density_of_conduction_states_at_300_K_per_cm3": 4.7e+20, "conduction_bottom_at": "Γ", "distance_to_the_next_conduction_band_eV": 0.0, "hole_mass_mₑ": 9.1, "hole_masses_by_direction_mₑ": {"at 4° from c": 4.4, "along b": 19, "at 4° from the normal to the bc plane": 21}, "hole_density_of_states_mass_mₑ": 10, "effective_density_of_valence_states_at_300_K_per_cm3": 8.5e+20, "valence_top_at": "Γ", "distance_to_the_next_valence_band_eV": 0.0}, "structure": {"cell": {"a": 6.304, "b": 5.088, "c": 13.565, "beta": 108.73}, "sites": [["C", "4e", 0.1586, 0.2367, 0.4085], ["C", "4e", 0.2653, 0.2177, 0.5252], ["H", "4e", 0.0551, 0.0179, 0.2746], ["H", "4e", 0.1717, 0.6611, 0.8884], ["H", "4e", 0.1533, 0.1872, 0.0616], ["H", "4e", 0.4227, 0.1718, 0.0467], ["O", "4e", 0.1019, 0.0422, 0.87], ["N", "4e", 0.1314, 0.0168, 0.3535], ["N", "4e", 0.3077, 0.559, 0.0576], ["N", "4e", 0.3491, 0.6028, 0.1505], ["N", "4e", 0.387, 0.6678, 0.2342]], "relaxed_in": "r²SCAN+rVV10", "starting_structure": "a measured one from the Crystallography Open Database"}, "ground_state": {"method": "r²SCAN+rVV10", "program": "dft", "energy_above_hull_meV_per_atom": 300, "magnetic_order": "none"}, "notes_on_the_results": {"notes": ["A check of the slopes at some points suggests that the interpolation makes the electrons about 8% too heavy.", "The remaining notes are on the crystal's structure and ground state.", "Its volume ends 6% smaller than in the measured structure from which it began. The calculation leaves out thermal and zero-point expansion."], "on_the_method": {"known_error": "We have no test on crystals of molecules or on bands as narrow as its electrons' and holes', whose masses depend strongly on the functional, and whose real carriers often hop as small polarons."}}, "run_times": {"this_property": ["r²SCAN+rVV10 single point with band energies, 6 runs (44 atoms, 24 k-points): from 6 s (bands at 1 k-point) to 51 s (bands at 320 k-points) on 16 vCPUs (AMD EPYC), summing to 2.5 min.", "BoltzTraP2, band interpolation and Boltzmann transport (44 atoms, 10 bands, 414 irreducible k-points): 5 s on 4 vCPUs (Intel Xeon).", "Together these used 41 vCPU-minutes."]}}